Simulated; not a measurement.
{"material": "rutile TiO₂ with 1 Mg for Ti and 1 O vacancy in 8 formula units, in the lowest arrangement found, as a (110) film clamped to the lattice of SnO₂", "wanted": "its permittivity, soft modes and gap, as a capacitor's dielectric", "series": ["rutile TiO₂ with 1 Mg for Ti and 1 O vacancy in 8 formula units, in the lowest arrangement found, as a (110) film clamped to the lattice of an electrode: the electrode changes", "rutile TiO₂ with 1 Mg for Ti and 1 O vacancy in 8 formula units, in the lowest arrangement found, as a (hkl) film clamped to the lattice of SnO₂: the film's plane changes"], "method": "Plane-wave PAW DFT in VASP 6.6.1 (a patched build, r10), at 0 K and without spin, in a neutral periodic cell, Ti₇MgO₁₅. It has a cutoff of 600 eV, mostly the GW potentials, a correction for Pulay stress, and 16 k-points, moved a quarter of a step off Γ. The learned potential PET-MAD relaxed all 5 distinct arrangements of the added and missing atoms, and the film keeps the stress-free cell's. It then searched for distortions from 33 shaken starts, and PBEsol relaxed its lowest 3 minima and went on from the lowest. The arrangements had two searches, of which the second and longer favoured symmetric ones, and replaced the first only if PBEsol put it 3 meV per formula unit lower. Each functional relaxed the atoms and the lattice itself, and went on downhill wherever a vibration at Γ was unstable, alone or with a strain, whose stiffness was taken from the learned potential. So only distortions with this cell's period were tried. The film is a bulk cell with no surfaces, which can stretch and shear out of its plane. Its strain is counted from the stress-free cell's lattice in the same functional, with the shear that its dopants' order gives it, and is positive in tension. The electrode gives only its lattice, which is relaxed in that functional without spin. The misfit is between the two crystals' lattices, each averaged to its ideal phase's symmetry. Force constants are by central differences: along all 66 directions in PBEsol, and along the soft and polar ones (16 in r²SCAN+rVV10 and 36 in the LDA) in the others, with PBEsol's between the rest. Optical permittivities and Born charges are by perturbation theory, which VASP doesn't have for meta-GGAs. So each permittivity that is labelled r²SCAN+rVV10 has that functional's structure and forces, but PBEsol's optical part and Born charges on that structure. For fields of 1 MV/cm, the atoms are relaxed at fixed strain under the field's forces on their zero-field Born charges, with the symmetry that the field leaves. Gaps are on a finer mesh through Γ. A hybrid's is for the r²SCAN+rVV10 structure, as PBEsol's gap there plus the hybrid's change from it on a coarse mesh. The dielectric-dependent hybrid is PBE0 with its share of exact exchange set to 1 over PBEsol's mean optical permittivity there.", "definitions": "Permittivities are relative and at fixed strain, for one domain with classical ions at 0 K, and have no part from moving walls, hopping defects or carriers. a, b and c are the conventional axes of the ideal rutile structure, as this cell deforms them. Where it shears them, values along a, b and c are along the three perpendicular directions that lie nearest to them. A mean is a third of the trace. A numerical range is for every force constant being 0.1 eV/Å² stiffer or softer, and a permittivity is given as over a value where a direction that carries a dipole is too flat to resolve. The permittivity between two fields is the change in electric displacement over the change in field, each applied to the relaxed cell. An axis's soft mode is the lowest transverse vibration that gives at least a tenth of the ions' permittivity along it, or else the one that gives most. Where several give about a tenth, a slight change in the forces can change which that is. Even with no strain, a film's plane can split equal vibrations, and so their share. A negative frequency is an imaginary one. A polar distortion is one that allows a polarisation which the ions on their ideal sites wouldn't, and may be only a dopant's off-centring. Shifts are from the nearest ideal sites, less the anions' mean shift. Their polarisation has no part from the electrons, and includes that of the atoms that move around a dopant or vacancy, which isn't ferroelectricity. Space groups hold within 0.012 Å, and coordinations are Hoppe's effective ones. A cell's framework is the bonds of the cations on Ti's sites, up to 1.3 times each one's mean length. The cell counts as its phase while it keeps most of the ideal framework's bonds, gains few others, and keeps roughly its shape, so it may be tilted, distorted, or rebuilt around a dopant.", "known_errors": ["Against measurements, where the first method is judged by marks that were set beforehand. In these checks alone, a cell with any polar distortion counts as having a 1/ε of 0, since none of the measured crystals is ferroelectric.", "1/ε of rutile, anatase, SnO₂ and GeO₂ at room temperature, in r²SCAN+rVV10, PBEsol and the LDA: 7 values are off by a mean 27%, 31% and 21%, or with signs −23%, −31% and −19% (mark 20%). That misses.", "1/ε of rutile, titanates and BaZrO₃ under 50 K, in r²SCAN+rVV10, PBEsol and the LDA: 6 values are off by a mean 32%, 49% and 31%, or with signs −27%, −49% and −2.7% (mark 20%). That misses.", "1/ε between undoped oxides or their axes, in r²SCAN+rVV10, PBEsol and the LDA: 20 changes are off by 23%, 24% and 26% of their mean size (mark 50%); the sign is right in 20, 20 and 20 of 20 (mark 80%). That passes. Scored again afterwards, with each polar cell's own permittivity: 20 changes are off by 24%, 26% and 26% of their mean size; the sign is right in 20, 19 and 20 of 20.", "1/ε with doping or alloying, in rutile, perovskites and MgO, where Al in rutile has only a sign, in r²SCAN+rVV10, PBEsol and the LDA: 7 changes are off by 132%, 122% and 136% of their mean size (mark 50%); the sign is right in 8, 5 and 7 of 10 (mark 80%). That misses. Scored again afterwards, with each polar cell's own permittivity: 7 changes are off by 62%, 72% and 63% of their mean size; the sign is right in 8, 6 and 7 of 10.", "Anatase's soft mode under strain, with no measurement on strained rutile, in r²SCAN+rVV10, PBEsol and the LDA: 3 changes are off by 113%, 121% and 62% of their mean size (mark 50%); the sign is right in 3, 3 and 3 of 3 (mark 100%). That misses.", "SrTiO₃'s permittivity between ±1 MV/cm at room temperature, from a fit that is probably extrapolated, and which of two directions in rutile a field lowers more, in r²SCAN+rVV10, PBEsol and the LDA: 1 value is off by 39%, 54% and 17%, or with signs 39%, 54% and 17% (mark 30%); the sign is right in 1, 1 and 1 of 1 (mark 100%). That misses.", "Undoped oxides' soft modes at room temperature, in r²SCAN+rVV10, PBEsol and the LDA: 11 values are off by a mean 17%, 27% and 15%, or with signs −14%, −27% and −9% (mark 15%). That misses.", "Lattice constants from rutile to RuO₂, IrO₂ and SnO₂, in r²SCAN+rVV10, PBEsol and the LDA: 6 changes are off by 10%, 17% and 16% of their mean size (mark 20%); the sign is right in 6, 6 and 6 of 6 (mark 100%). That passes.", "Undoped oxides' lattice constants at room temperature, in r²SCAN+rVV10, PBEsol and the LDA: 12 values are off by a mean 0.2%, 0.3% and 1.2%, or with signs −0.2%, −0.3% and −1.2% (mark 0.5%). That passes.", "Undoped oxides' optical permittivity, which for the first method is PBEsol's on its structure, in r²SCAN+rVV10, PBEsol and the LDA: 7 values are off by a mean 15%, 16% and 15%, or with signs 15%, 16% and 15% (mark 10%). That misses.", "Undoped oxides' gaps, mostly optical ones, in HSE06, the dielectric-dependent hybrid, r²SCAN+rVV10, PBEsol and the LDA: 18 values are off by a mean 8%, 6%, 29%, 42% and 40%, or with signs −2.6%, 3.0%, −29%, −42% and −40% (mark 10%); 11 changes are off by 38%, 20%, 38%, 48% and 43% of their mean size (mark 50%); the sign is right in 10, 11, 10, 9 and 10 of 11 (mark 80%). That passes.", "Undoped rutile TiO₂ is much too soft here. Its permittivity in r²SCAN+rVV10 is about 270 along a and 440 along c, against a measured 90 and 167 at room temperature, and 115 and 251 at 4 K (Samara and Peercy). So it probably turns polar too readily with strain or dopants. In PBEsol even the stress-free crystal distorts, by its vibration at (½, ½, ¼), which the real one doesn't.", "A ferroelectric cell's permittivity is that of one frozen domain. So a dopant or strain that makes it more polar can lower it here, and yet raise it at room temperature, by bringing the Curie point nearer. No such permittivity has a check against measurements.", "A finer k-mesh moved a soft mode's force constant by up to 0.1 eV/Å² in rutile, anatase and SrTiO₃, which is about 3% of a permittivity of 100, and 30% of one of 1,000. Equivalent axes can differ by as much. Four cases were repeated whole on finer meshes, which moved their gaps by under 1%.", "In the first 63 repeats in Quantum ESPRESSO, with other potentials, PBEsol's 1/ε differed by a median 3%. Soft crystals differed more: KTaO₃'s permittivity was about 330 here and 2,500 there, and BaO's 109 and 75.", "A doped cell is one arrangement, and not an average over them. So the arrangement, and the cell's shape, can decide the sign of a change, and of a trend with the share.", "The learned potential slightly favours polar forms. Of the first 135 cells that were searched again from another seed, two ended lower, by 1 and 4 meV per formula unit. "], "doubts": ["Some of these results are doubtful; see the notes after them."], "static_permittivity_normal_to_the_film": {"r²SCAN+rVV10": 32.8, "PBEsol": 33.1, "LDA": 31.5}, "static_permittivity_along_a_b_c": {"r²SCAN+rVV10": [41.3, 37.1, 29.6], "PBEsol": [46.5, 39.6, 27.7], "LDA": [32.5, 32.5, 48.5]}, "mean_static_permittivity": {"r²SCAN+rVV10": 36.0, "PBEsol": 37.9, "LDA": 37.9}, "principal_static_permittivities": {"r²SCAN+rVV10": [28.9, 33.0, 46.0], "PBEsol": [27.5, 32.6, 53.7], "LDA": [29.9, 31.5, 52.2]}, "optical_permittivity_along_a_b_c": {"PBEsol on the r²SCAN+rVV10 structure": [5.65, 5.65, 5.92], "PBEsol": [5.55, 5.57, 5.81], "LDA": [5.64, 5.78, 6.16]}, "normal to the film": {"static_permittivity's_numerical_range": {"r²SCAN+rVV10": [32.3, 33.3], "PBEsol": [32.5, 33.6], "LDA": [31.0, 31.9]}, "permittivity_between_fields_of_±1_MV_per_cm": {"r²SCAN+rVV10": 32.7, "PBEsol": 32.9, "LDA": 31.4}, "polarisation_gained_in_each_field_uC_per_cm2": {"r²SCAN+rVV10": [2.81, 2.8], "PBEsol": [2.83, 2.82], "LDA": [2.69, 2.69]}, "energy_stored_in_each_field_J_per_cm3": {"r²SCAN+rVV10": [1.41, 1.39], "PBEsol": [1.41, 1.41], "LDA": [1.34, 1.34]}}, "soft_mode_along_a_b_c_per_cm": {"r²SCAN+rVV10": [186, 186, 291], "PBEsol": [54, 54, 284], "LDA": [288, 279, 63]}, "its_share_of_the_ions'_permittivity": {"r²SCAN+rVV10": [0.12, 0.15, 0.19], "PBEsol": [0.16, 0.14, 0.12], "LDA": [0.11, 0.13, 0.32]}, "the_cell's_lowest_and_highest_optical_vibration_per_cm": {"PBEsol": [54, 818]}, "gap_eV": {"r²SCAN+rVV10": 2.76, "PBEsol": 2.45, "LDA": 2.35, "HSE06": 3.97, "dielectric-dependent hybrid": 4.0}, "dielectric-dependent_hybrid's_share_of_exact_exchange": 0.174, "space_group": {"r²SCAN+rVV10": "P1, with a polar distortion", "PBEsol": "P1, with a polar distortion", "LDA": "P1, with a polar distortion"}, "a_b_c_A": {"r²SCAN+rVV10": [4.603, 4.585, 3.201], "PBEsol": [4.605, 4.595, 3.212], "LDA": [4.543, 4.565, 3.192]}, "angles_deg": {"r²SCAN+rVV10": [89.7, 89.7, 92.3], "PBEsol": [89.6, 89.6, 92.6], "LDA": [89.7, 89.7, 92.8]}, "volume_per_formula_unit_A3": {"r²SCAN+rVV10": 33.76, "PBEsol": 33.94, "LDA": 33.06}, "mean_polar_shift_of_Ti_along_a_b_c_A": {"r²SCAN+rVV10": [-0.037, 0.048, 0.035], "PBEsol": [-0.047, 0.059, 0.048], "LDA": [-0.083, 0.093, 0.033]}, "polarisation_of_the_ions'_shifts_by_formal_charges_uC_per_cm2": {"r²SCAN+rVV10": 12.8, "PBEsol": 15.8, "LDA": 21.6}, "as_a_film": {"normal_along_a_b_c": [0.71, 0.71, 0.0], "electrode's_a_c_A": {"r²SCAN+rVV10": [4.747, 3.201], "PBEsol": [4.769, 3.211], "LDA": [4.724, 3.192]}, "strain_of_a_c_that_sets_the_plane_percent": {"r²SCAN+rVV10": [3.23, 7.34], "PBEsol": [3.46, 8.01], "LDA": [3.5, 8.13]}, "mean_stress_in_the_plane_GPa": {"r²SCAN+rVV10": 12.4, "PBEsol": 11.1, "LDA": 13.5}, "energy_over_the_stress-free_cell_meV_per_formula_unit": {"r²SCAN+rVV10": 182.6, "PBEsol": 182.4, "LDA": 216.3}}, "what_explains_them_in_r²SCAN+rVV10": {"by_element": {"Mg": {"mean_bond_A": 2.052, "shortest_bond_A": 2.006, "coordination": 5.0, "largest_shift_A": 0.23, "mean_PBEsol_born_charge_along_a_b_c_e": [2.39, 2.31, 2.47]}, "Ti": {"mean_bond_A": 1.909, "shortest_bond_A": 1.747, "coordination": 4.5, "largest_shift_A": 0.45, "mean_PBEsol_born_charge_along_a_b_c_e": [5.17, 5.16, 5.43]}, "O": {"largest_shift_A": 0.31, "mean_PBEsol_born_charge_along_a_b_c_e": [-2.57, -2.56, -2.7]}}, "framework's_bonds": {"ideal": 45, "lost": 2, "new": 0}, "cations_on_the_sites_beside_each_anion_vacancy": ["Mg Ti Ti"], "valence_edge": {"over_the_mean_potential_at_the_oxygen_cores_eV": 122.48, "elements'_shares": {"O": 0.97}}, "conduction_edge": {"over_the_mean_potential_at_the_oxygen_cores_eV": 125.24, "elements'_shares": {"Ti": 0.95, "O": 0.05}}}, "changes": {"from": "rutile TiO₂ with 1 Mg for Ti and 1 O vacancy in 8 formula units, in the lowest arrangement found, as a (110) film at 0% biaxial strain", "1000 over the static permittivity normal to the film": {"r²SCAN+rVV10": 16.0, "PBEsol": 17.0, "LDA": 16.4, "methods_agree_on_the_sign": "yes"}, "1000 over the mean static permittivity": {"r²SCAN+rVV10": 15.1, "PBEsol": 16.9, "LDA": 12.2, "methods_agree_on_the_sign": "yes"}, "the permittivity between fields of ±1 MV/cm normal to the film": {"r²SCAN+rVV10": -41.5, "PBEsol": -49.0, "LDA": -33.8, "methods_agree_on_the_sign": "yes"}, "the gap, in eV": {"r²SCAN+rVV10": 0.18, "PBEsol": 0.24, "LDA": 0.16, "HSE06": 0.19, "dielectric-dependent hybrid": 0.35, "methods_agree_on_the_sign": "yes"}}, "r²SCAN+rVV10_structure": {"cell_A": [[4.518, 4.483, 0.049], [4.686, -4.686, 0.0], [-4.605, 0.099, -6.427]], "fractional_positions": {"Mg": "0.3460 0.8668 0.7204", "Ti": "0.1285 0.6544 0.2639; 0.8954 0.3723 0.7884; 0.2202 0.2698 0.4766; 0.6237 0.1228 0.3069; 0.0584 0.9778 0.9871; 0.7269 0.6955 0.4615; 0.4739 0.4787 0.9485", "O": "0.3802 0.1917 0.7654; 0.3627 0.5578 0.7298; 0.0300 0.7451 0.4689; 0.4344 0.7477 0.4746; 0.1242 0.3237 0.2514; 0.1106 0.9371 0.2332; 0.1988 0.5166 0.0037; 0.9025 0.1048 0.8005; 0.8830 0.6988 0.7526; 0.5517 0.2455 0.5203; 0.9434 0.2474 0.5120; 0.6305 0.4111 0.2616; 0.3507 0.9946 0.0119; 0.6277 0.8265 0.2600; 0.8016 0.5135 0.0005"}}, "notes_on_the_results": {"doubts": ["The dopants have one of several orientations to the film, the same at every strain. In the stress-free cell, PBEsol's permittivity is 75.4 normal to this plane, and 75.4 to 99.3 over the planes that are equivalent without dopants or distortions.", "Since the film keeps the shear of its dopants' order, lengths in its plane differ by up to 1.3% in r²SCAN+rVV10 from those of an unsheared film on that electrode, whose permittivity could differ by tens of percent.", "In r²SCAN+rVV10, PBEsol and the LDA the cell is polar, so its permittivity may be a frozen ferroelectric's, and far from that at room temperature."]}, "run_times": ["a search with the learned potential PET-MAD, 3 runs (12 to 23 atoms): 35 to 129 s each on 16 vCPUs (AMD EPYC, Intel Xeon).", "a search with the learned potential PET-MAD (23 atoms): 130 s on 32 vCPUs (AMD EPYC).", "PBEsol relaxation in VASP, 10 runs (12 to 23 atoms): 177 to 1,271 s each on 16 vCPUs (AMD EPYC, Intel Xeon).", "PBEsol forces on displaced atoms in VASP, 16 runs (23 atoms): 689 to 1,412 s each on 16 vCPUs (AMD EPYC, Intel Xeon).", "r²SCAN+rVV10 relaxation in VASP, 4 runs (12 to 23 atoms): 704 to 1,317 s each on 16 vCPUs (AMD EPYC).", "PBEsol permittivity and Born charges by perturbation theory in VASP, 3 runs (23 atoms): 821 to 1,120 s each on 16 vCPUs (AMD EPYC, Intel Xeon).", "r²SCAN+rVV10 forces on displaced atoms in VASP, 14 runs (23 atoms): 609 to 1,068 s each on 16 vCPUs (AMD EPYC, Intel Xeon).", "r²SCAN+rVV10 relaxation under constant forces in VASP, 2 runs (23 atoms): 921 to 993 s each on 16 vCPUs (Intel Xeon).", "r²SCAN+rVV10 levels on a fine mesh in VASP (23 atoms): 668 s on 16 vCPUs (AMD EPYC).", "PBEsol relaxation under constant forces in VASP, 2 runs (23 atoms): 195 to 339 s each on 16 vCPUs (AMD EPYC, Intel Xeon).", "PBEsol levels on a fine mesh in VASP, 3 runs (23 atoms): 253 to 403 s each on 16 vCPUs (AMD EPYC).", "LDA relaxation in VASP, 3 runs (12 to 23 atoms): 546 to 914 s each on 16 vCPUs (AMD EPYC).", "LDA forces on displaced atoms in VASP, 10 runs (23 atoms): 150 to 1,213 s each on 16 vCPUs (AMD EPYC, Intel Xeon).", "LDA permittivity and Born charges by perturbation theory in VASP (23 atoms): 686 s on 16 vCPUs (AMD EPYC).", "LDA relaxation under constant forces in VASP, 2 runs (23 atoms): 323 to 340 s each on 16 vCPUs (AMD EPYC).", "LDA levels on a fine mesh in VASP (23 atoms): 280 s on 16 vCPUs (AMD EPYC).", "HSE06 single point in VASP, 2 runs (23 atoms): 557 to 768 s each on 32 vCPUs (AMD EPYC).", "dielectric-dependent hybrid single point in VASP (23 atoms): 401 s on 32 vCPUs (Intel Xeon)."]}